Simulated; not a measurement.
{"material": "amorphous In₉₂Sn₈ oxide", "nominal_atomic_percent": {"In": 36.22, "O": 60.63, "Sn": 3.15}, "how_its_cells_were_made": "The learned potential PET-MAD-S 1.6 cooled 6 melts of about 100 atoms (starting temperature 3100 to 3500 K) at 67 to 230 K/ps, with its pressure corrected to DFT's, to 45% of their starting temperature, and then to 300 K in a few ps. VASP, in r²SCAN+rVV10 without spin, then relaxed each glass's atoms and volume at 0 K. Springs kept the hot anions from pairing. So fast a quench leaves more disorder than a real glass has, and the composition may really crystallise or unmix.", "cell": "Number 2 of 6. One cell's values scatter about the glass's.", "atoms_in_the_cell": {"In": 36, "O": 60, "Sn": 3}, "structure": {"method": "A learned potential's quench, last relaxed in r²SCAN+rVV10 by our DFT code.", "cubic_cell_side_angstrom": 10.915, "positions_angstrom": {"In": [[8.25, 5.55, 0.18], [1.48, 5.88, 2.6], [9.62, 2.7, 8.2], [7.25, 0.45, 9.19], [9.48, 7.82, 4.51], [10.21, 2.81, 0.88], [0.89, 5.01, 5.94], [0.6, 0.33, 9.71], [9.34, 1.03, 4.33], [2.89, 9.34, 1.19], [6.43, 2.49, 3.91], [6.12, 4.18, 8.56], [9.46, 10.41, 7.01], [4.21, 0.96, 10.75], [7.64, 10.61, 1.46], [7.13, 2.66, 0.53], [6.14, 7.78, 10.03], [3.16, 6.64, 10.46], [0.99, 7.99, 7.37], [9.19, 8.43, 9.61], [0.19, 5.62, 10.24], [5.43, 5.18, 1.7], [4.67, 10.61, 3.61], [2.46, 3.6, 0.67], [2.69, 3.48, 8.24], [6.94, 7.92, 2.76], [3.45, 3.5, 4.53], [9.03, 6.17, 7.51], [1.55, 1.23, 2.56], [3.63, 9.78, 8.53], [4.92, 1.08, 6.76], [1.32, 9.4, 4.27], [1.28, 1.14, 6.48], [3.79, 7.32, 4.45], [4.03, 6.73, 7.53], [6.6, 5.73, 5.12]], "O": [[10.08, 1.42, 6.26], [0.28, 7.64, 3.26], [10.43, 2.26, 3.02], [5.48, 6.53, 3.36], [1.62, 7.52, 0.92], [8.38, 5.96, 3.94], [9.82, 6.94, 0.49], [7.91, 6.7, 9.37], [7.3, 10.88, 7.0], [7.51, 9.48, 10.33], [7.44, 8.2, 4.88], [2.66, 7.91, 8.65], [10.63, 7.04, 8.77], [10.19, 4.43, 7.22], [0.52, 10.02, 7.74], [9.66, 4.07, 10.07], [7.51, 2.57, 8.83], [2.68, 5.58, 4.29], [5.42, 8.56, 8.15], [8.27, 3.05, 4.74], [4.31, 8.34, 10.9], [10.56, 9.58, 10.66], [2.03, 3.11, 6.03], [3.69, 2.83, 10.14], [4.9, 5.97, 9.24], [5.14, 0.37, 8.81], [6.72, 6.79, 1.0], [7.52, 0.73, 3.39], [2.44, 5.46, 7.24], [4.67, 1.57, 4.65], [5.94, 9.63, 2.28], [5.41, 4.13, 4.72], [2.59, 10.52, 10.23], [4.65, 3.12, 7.47], [0.96, 10.05, 2.17], [3.29, 8.94, 3.28], [0.59, 4.6, 1.2], [8.48, 8.5, 7.44], [1.71, 0.5, 4.51], [1.05, 1.76, 0.49], [0.17, 4.88, 4.01], [2.27, 8.21, 5.73], [6.22, 0.84, 0.25], [7.2, 5.28, 7.06], [2.07, 4.92, 9.82], [5.1, 10.02, 5.61], [0.93, 2.12, 8.46], [6.48, 4.43, 10.67], [5.24, 7.16, 5.95], [3.02, 0.35, 7.22], [3.42, 5.46, 1.31], [10.53, 6.9, 6.09], [8.74, 1.34, 0.66], [5.79, 3.19, 2.07], [3.55, 0.39, 1.84], [9.43, 0.62, 8.89], [2.58, 3.03, 2.7], [10.09, 9.86, 4.93], [8.84, 8.94, 2.3], [8.6, 4.08, 1.72]], "Sn": [[6.56, 9.0, 6.52], [10.7, 8.53, 1.45], [9.35, 4.18, 3.57]]}}, "density": {"method": "The volume that VASP's r²SCAN+rVV10 gave after the learned potential's quench.", "known_error": "It was 4% from the measured density (root mean square) in 45 oxide glasses and dense films.", "g_per_cm3": 6.96}, "thermal_conductivity": {"method": "Calculated by the harmonic theory of Allen and Feldman, in r²SCAN+rVV10 without spin, by our plane-wave PAW DFT code. That relaxed the cell's atoms again at its volume, to 0.003 eV/Å, and found its force constants by perturbation theory, at 500 eV and Γ. They were interpolated to 4×4×4 wavevectors, with the long-ranged forces of the Born charges. A mode's diffusivity sums its couplings to the others by the heat flux, and we gave that sum's delta function a Gaussian's standard deviation of 1 meV, which is four spacings of the lower half of the modes. The modes have Bose–Einstein statistics, and the structure is frozen at every temperature. Anharmonicity, the long free paths of sound waves, any electrons' heat and a film's interfaces are left out.", "known_error": "It usually reads low, and it failed its check on films. For about 55 bulk oxide glasses at room temperature, it gave a median 0.8 of the measured value, and 0.65 to 1.1 for eight in ten. About a quarter of those were measured as diffusivities, which we multiplied by our own heat capacities. For 19 oxide and nitride films the median was 0.8 too, but that range was 0.5 to 1.6, and it predicted the changes between one laboratory's films no better than assuming none. In–Zn and In–Ga–Zn oxides read 0.45 to 0.75, and no oxide of Hf or Zr could be checked. Other temperatures are nearly unchecked, and the cold values can be much lower still, as Si₃N₄'s was at 100 K.", "at_300_k_w_per_m_k": 0.823, "along_x_y_and_z_at_300_k_w_per_m_k": [0.845, 0.802, 0.822], "by_temperature_w_per_m_k": {"100 K": 0.464, "150 K": 0.61, "200 K": 0.709, "250 K": 0.777, "300 K": 0.823, "400 K": 0.878, "500 K": 0.907, "600 K": 0.924}}, "dielectric_response": {"method": "Perturbation theory in r²SCAN+rVV10 by our DFT code, on a shifted 2×2×2 mesh, with the ions' part from the harmonic modes at Γ. One soft mode can dominate that part in a cell.", "known_error": "These weren't themselves checked against measurements. In 356 oxide cells both constants were a median 2% above those of a method in VASP, whose static constant erred by about 25% against measured oxides. That one was 1.6 to 1.8 times too high for five of nine films with much La or Zr, and only 0.4 to 0.6 of the four highest measured constants, those of Nb₂O₅, SrTa₂O₆, LaLuO₃ and a bismuth borate.", "electronic_dielectric_constant": 4.58, "static_dielectric_constant": 15.0, "mean_born_charges_e": {"In": 3.29, "O": -2.17, "Sn": 3.99}}, "notes_on_the_results": {"remarks": ["2 of the 6 melts showed Bragg peaks at first, and ended amorphous only when cooled again, faster."]}, "run_times": ["r²SCAN+rVV10 relaxation, perturbation theory with a field and Allen–Feldman sums in our DFT code (99 atoms): 634 s on 16 vCPUs (AMD EPYC)."]}